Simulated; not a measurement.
{"series": "Ions by the loss of Cl from HfCl(OMe)ₙ, in the gas", "what_changes": "the number of OMe ligands, n", "about": "These values are gathered from the members' own records, and the series may have further members that aren't given here. A pair of members is compared in the methods that have both. The methods disagree on it if two put it in opposite orders, each by more than any stated margin, and it's otherwise too close to tell if one is within that margin. Signs are counted likewise. A percentage is null where the mean size is within the margin. Agreement between methods doesn't show that they're right.", "quantities": [{"quantity": "the threshold at 0 K of dissociative attachment, with the electron on what is lost, in eV", "methods_and_checks": ["A threshold is the least energy that an electron has to bring for the parts at rest, with no barrier or resonance calculated, and a negative one means that the step gives out energy. Single points in PySCF, in a triple-zeta basis with diffuse functions (quadruple zeta for CCSD(T)), on ωB97X-D3(BJ) structures, with a shared spin–orbit shift and, unless the value is vertical, zero-point energy. A member may never have been made. Each ion has the lowest form that any start reached. Other isomers weren't searched for, and may lie lower. Thresholds of attachment aren't checked against measurements."], "members": [{"member": "e⁻ + HfCl → Hf + Cl⁻", "note": "In the reference determinant of B2GP-PLYP-D3(BJ), HfCl is a mixture of spins (⟨S²⟩ is 0.90, against 0.75 for a pure doublet), which makes B2GP-PLYP-D3(BJ) less sure. One determinant may give only part of the spin–orbit lowering of the free Hf, so thresholds that produce it may be too high.", "ωB97M-V": 1.49, "PBE0-D3(BJ)": 1.52, "r²SCAN-D4": 1.54, "B2GP-PLYP-D3(BJ)": 1.57, "CCSD(T)": 1.59}, {"member": "e⁻ + HfCl(OMe) → Hf(OMe) + Cl⁻", "ωB97M-V": 1.66, "PBE0-D3(BJ)": 1.6, "r²SCAN-D4": 1.7, "B2GP-PLYP-D3(BJ)": 1.78, "CCSD(T)": 1.71}, {"member": "e⁻ + HfCl(OMe)2 → Hf(OMe)2 + Cl⁻", "ωB97M-V": 1.43, "PBE0-D3(BJ)": 1.7, "r²SCAN-D4": 2.05, "B2GP-PLYP-D3(BJ)": 1.57, "CCSD(T)": 1.44}, {"member": "e⁻ + HfCl(OMe)3 → Hf(OMe)3 + Cl⁻", "ωB97M-V": 1.86, "PBE0-D3(BJ)": 1.82, "r²SCAN-D4": 1.81, "B2GP-PLYP-D3(BJ)": 1.93}], "agreement": {"margin": 0.05, "all methods": {"on_each_member's_sign": {"agree": 4, "disagree": 0}, "on_each_pair's_order": {"agree": 3, "disagree": 3}}, "PBE0-D3(BJ) against ωB97M-V": {"on_each_member's_sign": {"agree": 4, "disagree": 0}, "on_each_pair's_order": {"agree": 4, "disagree": 2}, "mean_difference": 0.05, "mean_absolute_difference_as_percent_of_the_mean_size": 6.2, "mean_absolute_difference_in_changes_between_members_as_percent_of_their_mean_size": 72.6}, "r²SCAN-D4 against ωB97M-V": {"on_each_member's_sign": {"agree": 4, "disagree": 0}, "on_each_pair's_order": {"agree": 3, "disagree": 3}, "mean_difference": 0.165, "mean_absolute_difference_as_percent_of_the_mean_size": 11.8, "mean_absolute_difference_in_changes_between_members_as_percent_of_their_mean_size": 138.4}, "B2GP-PLYP-D3(BJ) against ωB97M-V": {"on_each_member's_sign": {"agree": 4, "disagree": 0}, "on_each_pair's_order": {"agree": 5, "disagree": 0, "too_close_to_tell": 1}, "mean_difference": 0.103, "mean_absolute_difference_as_percent_of_the_mean_size": 6.4, "mean_absolute_difference_in_changes_between_members_as_percent_of_their_mean_size": 17.1}, "CCSD(T) against ωB97M-V": {"on_each_member's_sign": {"agree": 3, "disagree": 0}, "on_each_pair's_order": {"agree": 3, "disagree": 0}, "mean_difference": 0.0533, "mean_absolute_difference_as_percent_of_the_mean_size": 3.5, "mean_absolute_difference_in_changes_between_members_as_percent_of_their_mean_size": 39.1}}}, {"quantity": "the threshold at 0 K of dissociative ionisation, in eV", "methods_and_checks": ["A threshold is the least energy that an electron has to bring for the parts at rest, with no barrier or resonance calculated, and a negative one means that the step gives out energy. Single points in PySCF, in a triple-zeta basis with diffuse functions (quadruple zeta for CCSD(T)), on ωB97X-D3(BJ) structures, with a shared spin–orbit shift and, unless the value is vertical, zero-point energy. A member may never have been made. Each ion has the lowest form that any start reached. Other isomers weren't searched for, and may lie lower. The check that follows covers only the members that are marked as within it. On 16 measured thresholds of dissociative ionisation (of halomethanes, three hydrides and three carbonyls), ωB97M-V is off by a mean of 0.25 eV (2.1%), which passes the limit of 3% that was set beforehand, as do its trends."], "members": [{"member": "e⁻ + HfCl → Hf⁺ + Cl + 2 e⁻", "note": "The spin–orbit shift, which is only rough for a transition metal's ions, is 0.19 eV for this value. In the reference determinant of B2GP-PLYP-D3(BJ), HfCl is a mixture of spins (⟨S²⟩ is 0.90, against 0.75 for a pure doublet), which makes B2GP-PLYP-D3(BJ) less sure. Its own record has more doubts.", "ωB97M-V": 11.53, "PBE0-D3(BJ)": 11.62, "r²SCAN-D4": 11.66, "B2GP-PLYP-D3(BJ)": 11.58, "CCSD(T)": 11.55}, {"member": "e⁻ + HfCl(OMe) → Hf(OMe)⁺ + Cl + 2 e⁻", "note": "In the reference determinant of CCSD(T), Hf(OMe)⁺ is a mixture of spins (⟨S²⟩ is 0.44, against 0.00 for a pure singlet), which makes CCSD(T) less sure.", "ωB97M-V": 11.35, "PBE0-D3(BJ)": 11.25, "r²SCAN-D4": 11.37, "B2GP-PLYP-D3(BJ)": 11.32, "CCSD(T)": 11.38}, {"member": "e⁻ + HfCl(OMe)2 → Hf(OMe)2⁺ + Cl + 2 e⁻", "ωB97M-V": 11.33, "PBE0-D3(BJ)": 11.23, "r²SCAN-D4": 11.36, "B2GP-PLYP-D3(BJ)": 11.23, "CCSD(T)": 11.31}, {"member": "e⁻ + HfCl(OMe)3 → Hf(OMe)3⁺ + Cl + 2 e⁻", "ωB97M-V": 11.38, "PBE0-D3(BJ)": 11.31, "r²SCAN-D4": 11.37, "B2GP-PLYP-D3(BJ)": 11.34}], "agreement": {"margin": 0.05, "all methods": {"on_each_member's_sign": {"agree": 4, "disagree": 0}, "on_each_pair's_order": {"agree": 3, "disagree": 0, "too_close_to_tell": 3}}, "PBE0-D3(BJ) against ωB97M-V": {"on_each_member's_sign": {"agree": 4, "disagree": 0}, "on_each_pair's_order": {"agree": 3, "disagree": 0, "too_close_to_tell": 3}, "mean_difference": -0.045, "mean_absolute_difference_as_percent_of_the_mean_size": 0.8, "mean_absolute_difference_in_changes_between_members_as_percent_of_their_mean_size": 95.2}, "r²SCAN-D4 against ωB97M-V": {"on_each_member's_sign": {"agree": 4, "disagree": 0}, "on_each_pair's_order": {"agree": 3, "disagree": 0, "too_close_to_tell": 3}, "mean_difference": 0.0425, "mean_absolute_difference_as_percent_of_the_mean_size": 0.4, "mean_absolute_difference_in_changes_between_members_as_percent_of_their_mean_size": 68.3}, "B2GP-PLYP-D3(BJ) against ωB97M-V": {"on_each_member's_sign": {"agree": 4, "disagree": 0}, "on_each_pair's_order": {"agree": 3, "disagree": 0, "too_close_to_tell": 3}, "mean_difference": -0.03, "mean_absolute_difference_as_percent_of_the_mean_size": 0.5, "mean_absolute_difference_in_changes_between_members_as_percent_of_their_mean_size": 73.0}, "CCSD(T) against ωB97M-V": {"on_each_member's_sign": {"agree": 3, "disagree": 0}, "on_each_pair's_order": {"agree": 2, "disagree": 0, "too_close_to_tell": 1}, "mean_difference": 0.01, "mean_absolute_difference_as_percent_of_the_mean_size": 0.2, "mean_absolute_difference_in_changes_between_members_as_percent_of_their_mean_size": 25.0}}}, {"quantity": "the threshold at 0 K of dissociative attachment, with the electron on what remains, in eV", "methods_and_checks": ["A threshold is the least energy that an electron has to bring for the parts at rest, with no barrier or resonance calculated, and a negative one means that the step gives out energy. Single points in PySCF, in a triple-zeta basis with diffuse functions (quadruple zeta for CCSD(T)), on ωB97X-D3(BJ) structures, with a shared spin–orbit shift and, unless the value is vertical, zero-point energy. A member may never have been made. Each ion has the lowest form that any start reached. Other isomers weren't searched for, and may lie lower. Thresholds of attachment aren't checked against measurements."], "members": [{"member": "e⁻ + HfCl(OMe)2 → Hf(OMe)2⁻ + Cl", "ωB97M-V": 4.91, "PBE0-D3(BJ)": 4.96, "r²SCAN-D4": 5.13, "B2GP-PLYP-D3(BJ)": 4.98, "CCSD(T)": 4.84}, {"member": "e⁻ + HfCl(OMe)3 → Hf(OMe)3⁻ + Cl", "ωB97M-V": 5.11, "PBE0-D3(BJ)": 5.05, "r²SCAN-D4": 5.16, "B2GP-PLYP-D3(BJ)": 5.07}], "agreement": {"margin": 0.05, "all methods": {"on_each_member's_sign": {"agree": 2, "disagree": 0}, "on_each_pair's_order": {"agree": 0, "disagree": 0, "too_close_to_tell": 1}}, "PBE0-D3(BJ) against ωB97M-V": {"on_each_member's_sign": {"agree": 2, "disagree": 0}, "on_each_pair's_order": {"agree": 1, "disagree": 0}, "mean_difference": -0.005, "mean_absolute_difference_as_percent_of_the_mean_size": 1.1, "mean_absolute_difference_in_changes_between_members_as_percent_of_their_mean_size": 55.0}, "r²SCAN-D4 against ωB97M-V": {"on_each_member's_sign": {"agree": 2, "disagree": 0}, "on_each_pair's_order": {"agree": 0, "disagree": 0, "too_close_to_tell": 1}, "mean_difference": 0.135, "mean_absolute_difference_as_percent_of_the_mean_size": 2.7, "mean_absolute_difference_in_changes_between_members_as_percent_of_their_mean_size": 85.0}, "B2GP-PLYP-D3(BJ) against ωB97M-V": {"on_each_member's_sign": {"agree": 2, "disagree": 0}, "on_each_pair's_order": {"agree": 1, "disagree": 0}, "mean_difference": 0.015, "mean_absolute_difference_as_percent_of_the_mean_size": 1.1, "mean_absolute_difference_in_changes_between_members_as_percent_of_their_mean_size": 55.0}}}]}